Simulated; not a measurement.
{"formula": "IrZn8Ga2", "space_group": "C2/m", "property": "electric field gradients and quadrupole couplings", "method": {"name": "r²SCAN", "program": "dft", "known_error": "These runs use's own PAW data, which differ from the ground state's."}, "notes": ["The gradients are for atoms at rest. Vzz is the tensor's principal value of largest size. A coupling is the size of eQVzz/h, for the isotope's tabulated quadrupole moment Q (Stone, IAEA, INDC(NDS)-0833, 2021). A site's number counts its element's sites in the structure's order.", "Spin–orbit coupling is left out, which can move the gradients at and beside Ir. In our tests it moved some heavy elements' by next to nothing, and Bi's in Bi₂Se₃ by over half."], "caution": "Some of these results are doubtful; see the notes after them.", "structure": {"cell": {"a": 11.787, "b": 5.028, "c": 6.495, "beta": 119.28}, "sites": [["Ir", "2a", 0, 0, 0], ["Zn", "4i", 0.2591, 0, 0.2301], ["Zn", "4i", 0.3939, 0, 0.006], ["Zn", "8j", 0.109, 0.2503, 0.395], ["Ga", "4i", 0.1349, 0, 0.7804]], "relaxed_in": "r²SCAN", "starting_structure": "a calculated one from the Alexandria database"}, "values": {"sites": {"Ir": {"Vzz_1e21_V_per_m2": 11.5, "asymmetry": 0.39, "Vzz_axis": "along b", "isotope": "191Ir", "quadrupole_coupling_size_MHz": 227, "highest_NQR_line_MHz": 116}, "Zn1": {"Vzz_1e21_V_per_m2": 5.09, "asymmetry": 0.55, "isotope": "67Zn", "quadrupole_coupling_size_MHz": 15.0, "highest_NQR_line_MHz": 4.28}, "Zn2": {"Vzz_1e21_V_per_m2": 7.04, "asymmetry": 0.33, "isotope": "67Zn", "quadrupole_coupling_size_MHz": 20.8, "highest_NQR_line_MHz": 6.1}, "Zn3": {"Vzz_1e21_V_per_m2": -8.64, "asymmetry": 0.84, "isotope": "67Zn", "quadrupole_coupling_size_MHz": 25.5, "highest_NQR_line_MHz": 6.92}, "Ga": {"Vzz_1e21_V_per_m2": -8.67, "asymmetry": 0.64, "isotope": "69Ga", "quadrupole_coupling_size_MHz": 35.8, "highest_NQR_line_MHz": 19.1}}}, "ground_state": {"method": "r²SCAN", "program": "dft", "energy_above_hull_meV_per_atom": 69, "magnetic_order": "none"}, "notes_on_the_results": {"notes": ["By Löwdin's projections in the DFT code, Ir's d orbitals hold 8.52 electrons, and dxy + dx²−y² − (dxz + dyz)/2 − dz² is −0.06, with z along the axis of Vzz. These counts move charge from anions to cations, so they compare only between sites with like neighbours, and to about 0.03 electron. A positive imbalance makes Vzz more positive, but uneven p orbitals, which aren't counted, often outweigh it.", "The gradient at Ir is less sure than the known error says.", "At Zn1, Zn2, Zn3 and Ga, a coarser mesh of k-points may change the gradient by up to a quarter, or by 0.04 × 10²¹ V/m² where it is small.", "Where the asymmetry is near 1, Vzz's sign and axis say little."]}, "run_times": {"this_property": ["r²SCAN single point with electric field gradients (11 atoms, 1,280 k-points): 81 s on 4 vCPUs (Intel Xeon).", "r²SCAN single point with electric field gradients on a coarser k-mesh as a check (11 atoms, 576 k-points): 71 s on 4 vCPUs (Intel Xeon).", "r²SCAN single point (11 atoms, 576 k-points): 20 s on 16 vCPUs (AMD EPYC).", "Together these used 15 vCPU-minutes."]}}